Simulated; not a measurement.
{"formula": "EuSnF7", "space_group": "P2_1/c", "property": "magnetic ordering temperature, exchange couplings and magnons", "method": {"name": "r²SCAN+U (U = 5.4 eV on Eu) linear response, with a classical Monte Carlo", "program": "The DFT code and UppASD 6.0.2", "known_error": "Our tests had too few crystals with such spins to give its error."}, "notes": ["These values belong to the calculated collinear order, which may well not be the real one, and another order would have others.", "The spins are turned slightly, with all the electrons free to relax, and the energy is mapped on E = −Σ J e·e over pairs of unit vectors, so a positive J favours parallel spins.", "The response is on a k-mesh of 50 points, with 372 empty bands and a smearing of 0.05 eV.", "The Curie–Weiss temperature is much rougher than an ordering temperature, and can have the wrong sign where couplings compete.", "With the same couplings, quantum spins S would have mean-field and Curie–Weiss temperatures (S + 1)/S times as large as these classical ones.", "The model leaves out the spins' dipolar energy, which matters where they order at a few kelvin.", "With a U the couplings and magnons may still be too strong. Classical spins order too low, which can hide that in the temperature.", "The values leave out spin–orbit coupling.", "The remaining notes are on the crystal's structure and ground state.", "r²SCAN puts Eu's filled 4f levels too high, which narrows the gap of a compound of divalent Eu or closes it, and its volume can be 5% too small. It also binds trivalent Eu too weakly, by about 0.6 eV for each Eu atom beyond its usual error, in our test against measurement.", "Beside the open 4f shell of trivalent Ce, Eu or Yb, the gap in r²SCAN usually opens at the 4f levels, and was 4 to 8 times too narrow in our tests on five oxides.", "With spin–orbit coupling a gap in r²SCAN is usually too narrow, so it needn't be nearer the real one than the gap without.", "r²SCAN can choose the wrong magnetic order, or give one to a crystal that really has none."], "caution": "Some of these results are doubtful; see the notes after them.", "structure": {"cell": {"a": 9.043, "b": 5.621, "c": 12.167, "beta": 118.07}, "sites": [["Eu", "4e", 0.1876, 0.2417, 0.2656], ["Sn", "4e", 0.2724, 0.7424, 0.0434], ["F", "4e", 0.0265, 0.737, 0.9472], ["F", "4e", 0.0366, 0.5931, 0.7353], ["F", "4e", 0.259, 0.5485, 0.1738], ["F", "4e", 0.269, 0.0239, 0.1384], ["F", "4e", 0.2825, 0.0523, 0.4582], ["F", "4e", 0.2876, 0.5527, 0.4179], ["F", "4e", 0.4819, 0.2302, 0.3606]], "relaxed_in": "r²SCAN", "starting_structure": "a calculated one from the Materials Project"}, "values": {"curie_temperature_K": null}, "ground_state": {"method": "r²SCAN", "program": "dft", "energy_above_hull_meV_per_atom": 0, "magnetic_order": "ferromagnetic", "kind_of_order_is_decided_in_this_method": false}, "notes_on_the_results": {"notes": ["None of the figures below is given as a value, since its Eu has the moment of the trivalent ion, whose real orbital moment cancels its spin, so that the real crystal may lack the model's spins on Eu.", "In this calculation it is an insulator. Its spins are Eu 6.00 μB, with what they induce around them.", "The chief couplings in meV, each with the first atom's number of such neighbours: Eu–Eu −0.10 (2 at 4.28 Å).", "All of one atom's couplings add up to: Eu −0.22 meV. The model fades them out between 7 and 14 Å, and each sum is of the faded ones, though the chief couplings are given whole.", "Cooled in UppASD, the model ends in another collinear order, 0.22 meV per spin below this order. In that state the Eu–Eu pairs at 4.28 Å that are parallel in this order have a mean cosine of −1.00, and the Eu–Eu pairs at 6.48 Å that are parallel in this order have a mean cosine of −1.00.", "In a classical Monte Carlo (UppASD) the cooled state orders at 0.33 K, against 0.90 K in mean field. That state isn't the collinear order that was calculated. Couplings from small turns may not hold so far from the calculated order, so they suggest only that turning some spins would lower it. The Curie–Weiss temperature is −0.84 K for these classical spins.", "In our tests this response put near neighbours' couplings up to about 4 meV too far in favour of the order that it started from. With couplings as weak as these, that can decide whether the order is stable, and raise its temperature and its magnons' energies and speeds.", "The remaining notes are on the crystal's structure and ground state.", "Its Eu has a moment of about 6 μB, which marks it as trivalent, or nearly so. The real trivalent ion has no moment in its ground state, since its orbital moment, which is left out here, cancels its spin. r²SCAN also puts its one empty majority-spin 4f level at or just above the Fermi level, which closes any real gap or makes it far too narrow.", "The magnetic order is undecided, since the lowest states are too close to rank with confidence.", "The ground state's band edges weren't searched for again with spin–orbit coupling, so its gap with that may be too wide."]}, "run_times": {"this_property": ["r²SCAN+U single point (36 atoms, 32 k-points, spin-polarised, light settings): 21 s on 16 vCPUs (AMD EPYC).", "r²SCAN+U single point with exchange couplings (36 atoms, 50 k-points, spin-polarised): 18 min on 32 vCPUs (Intel Xeon).", "UppASD, classical Heisenberg Monte Carlo temperature scan with the model's ground state (4 spins and 172 couplings per cell, supercells of some thousands of spins): 32 s on 16 vCPUs (AMD EPYC).", "Together these used 10 vCPU-hours."]}}